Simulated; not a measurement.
{"material": "amorphous SiO₂/largely crystalline HfO₂ with an oxide layer of 50% Al and 50% Ge", "family": "dipole layers between amorphous silica and largely crystalline hafnia", "design": {"dopant": "Ge", "codopant": "Al", "share": 50}, "added_cations_1e14_per_cm2": {"Al": 3.63, "Ge": 3.63}, "method": "Learned potentials made this structure. NEP89 quenched the two films, and PET-MAD relaxed them, and then, with every mass set to 25 u, melted the middle of the stack at 5000 K, held it at 3200 K for 4.5 ps, cooled it to 1400 K in 9 ps and then to 100 K, and relaxed it. r²SCAN at 500 eV (PAW, Γ point, dipole correction) then relaxed it for up to 12 steps, towards 0.12 eV/Å. Atoms tagged 0 stayed where the potentials put them, and those tagged 2 moved as one body. The undoped stacks' and crystalline oxides' values were calculated beforehand in the DFT code, with the same PAW files. A threshold shift is the vacuum step of a blank, which is the same stack with a layer of HfO₂, less this stack's.", "check_against_measurements": "This method missed its check: for six elements, differences between mean shifts were 0.32 V off, where 0.25 was allowed and predicting no change gives 0.44. That supports a large change's direction, and not its size. The other quantities are unchecked. Measured with Al alone, in other stacks: +40 mV for each 10¹⁴/cm² (Suarez-Segovia et al., IEEE Electron Device Letters), and +0.12 V for 0.56 nm of its oxide (Zheng et al., IEEE Transactions on Electron Devices, 2022). No measured shift was compared for Ge.", "limits": "There is no silicon channel, gate metal or fixed charge, and the layer was put at the interface by hand. The potentials have no explicit long-range electrostatics. PET-MAD's energies favour large dipoles more than r²SCAN's do, so it probably exaggerates differences between layers. The slab's free faces can set its gap. The melt's height is fixed by an assumed volume for each oxide, which the added thickness mostly repeats.", "note": "This is one small glass. Its step scatters from glass to glass by 0.6 to 1.2 V, depending on the layer, so only the mean of many is a prediction. A state's shares are as the DFT code divides it among the atoms, and another division would give other shares.", "zero_of_the_shifts": "The blank only adds HfO₂ to HfO₂, which should shift nothing, yet its vacuum step lies 0.26 ± 0.05 V from that of the stack with no layer, for an unknown cause. So the zero of these shifts is unsure by about that much, and those from the blank were mostly more negative than the measured ones.", "threshold_shift_of_all_cells_V": {"mean": 0.237, "standard_error": 0.084, "cells": 124, "mean_from_the_stack_with_no_layer": 0.502}, "r2SCAN": {"vacuum_step_hafnia_less_silica_eV": -1.837, "slab_gap_eV": 4.017, "highest_filled_state_shares": {"Si": 0.0, "O": 0.95, "Hf": 0.02, "Al": 0.03, "Ge": 0.0}, "lowest_empty_state_shares": {"Si": 0.01, "O": 0.52, "Hf": 0.38, "Al": 0.01, "Ge": 0.08}, "threshold_shift_V": 0.464, "largest_force_left_eV_per_angstrom": 0.095, "dopants": {"Al": {"effective_coordination_number": 3.99, "oxygen_bond_angstrom": 1.789, "share_of_its_oxygens_on_Si": 0.15, "share_of_its_oxygens_on_Hf": 0.69}, "Ge": {"effective_coordination_number": 3.95, "oxygen_bond_angstrom": 1.753, "share_of_its_oxygens_on_Si": 0.2, "share_of_its_oxygens_on_Hf": 0.73}}, "Si_O_Si_bridges": 42, "oxygens_on_one_Si": 12, "O_O_bonds": 0}, "structure_from_the_learned_potentials": {"cell_angstrom": [10.5, 10.5, 29.0], "elements": "Si Si Si O Si O Si O O O O Si Si Si Si O O Si O Si Si O O Si O Si O O Si O O Si O Si O Si Si O Si Si Si O O O O O O O O Si O O O O Si O O O O O O O O O O O O O O O O O O Hf Hf O O O O O O O O O Hf O O O O O O O O Hf O O O Hf O Hf O O Hf O Hf Hf Hf O O O Hf O O Hf Hf O O Hf O O Hf Hf O O O Hf Hf O O Hf Hf O Hf O O O O Hf Hf O O Hf O O Al Ge Al Ge O O O O O O Al O O Ge Al Ge O O O O O O", "tags": "1011110001110111010111011010011010000100011100000101010010010000010101112111121121112221222121112212112211222222221122221121211112112121121212211111111111111111111111", "positions_angstrom": [[1.318, 3.644, 11.641], [4.583, 10.281, 6.29], [4.535, 6.144, 10.605], [0.219, 0.513, 11.841], [9.235, 8.061, 14.02], [7.989, 3.905, 10.284], [7.96, 3.932, 8.675], [3.571, 0.845, 5.532], [2.392, 4.998, 7.794], [1.96, 2.522, 16.055], [5.744, 6.887, 9.819], [9.808, 5.773, 12.034], [2.43, 1.911, 6.049], [3.691, 0.643, 11.652], [4.228, 3.153, 10.506], [3.083, 0.694, 10.101], [4.439, 0.126, 7.892], [6.297, 3.56, 17.349], [9.932, 1.533, 7.548], [7.838, 3.608, 11.872], [9.681, 1.581, 11.193], [3.137, 6.468, 9.898], [4.771, 2.489, 9.07], [0.333, 9.376, 11.952], [4.94, 4.575, 10.501], [3.667, 1.329, 8.694], [0.127, 2.843, 10.854], [2.744, 3.464, 5.62], [8.448, 7.494, 6.846], [8.148, 5.659, 16.526], [2.651, 0.631, 12.946], [3.612, 7.319, 6.577], [2.271, 5.302, 16.382], [7.721, 10.218, 6.108], [0.664, 5.128, 5.928], [2.115, 6.365, 8.625], [6.062, 6.389, 8.315], [8.39, 2.078, 12.075], [2.249, 4.91, 6.169], [8.604, 1.15, 8.402], [9.87, 1.815, 5.944], [2.639, 3.516, 10.691], [10.311, 8.756, 10.532], [9.15, 6.502, 10.711], [9.361, 3.34, 5.607], [0.924, 1.578, 5.479], [7.606, 2.42, 8.217], [9.434, 7.773, 8.124], [8.337, 8.736, 5.806], [9.965, 7.43, 9.635], [4.711, 6.505, 7.455], [4.565, 2.035, 11.659], [7.852, 10.403, 7.721], [9.864, 6.8, 13.27], [9.651, 4.77, 6.35], [9.295, 4.494, 7.923], [0.691, 6.465, 9.282], [6.132, 10.405, 5.763], [3.072, 6.178, 5.52], [6.388, 3.882, 12.522], [4.128, 8.732, 5.99], [7.008, 7.414, 7.54], [8.808, 6.131, 6.016], [6.715, 4.896, 8.305], [2.352, 7.602, 7.586], [0.797, 5.185, 11.75], [8.712, 0.802, 5.365], [1.746, 8.704, 12.323], [2.51, 1.845, 7.676], [9.035, 0.857, 9.905], [4.596, 6.416, 12.197], [8.867, 4.606, 12.587], [8.705, 1.702, 23.562], [0.742, 9.054, 16.926], [8.972, 10.35, 19.363], [5.041, 6.898, 18.137], [5.162, 9.766, 14.668], [8.675, 3.452, 21.607], [4.401, 9.73, 12.021], [7.119, 2.642, 16.321], [1.02, 8.688, 23.635], [7.085, 10.07, 19.147], [7.58, 10.39, 15.628], [0.155, 3.748, 17.982], [4.829, 5.19, 22.092], [8.708, 8.694, 23.571], [8.672, 10.441, 21.615], [7.215, 3.727, 18.678], [5.949, 3.443, 21.795], [3.459, 1.694, 23.574], [8.678, 6.952, 21.606], [2.322, 2.069, 19.018], [0.705, 6.946, 21.806], [3.584, 6.794, 19.363], [1.688, 10.309, 18.335], [9.658, 5.287, 19.968], [3.461, 8.685, 23.562], [7.419, 6.943, 23.188], [9.899, 1.687, 20.023], [10.085, 5.198, 22.093], [7.648, 8.364, 13.643], [1.336, 7.947, 15.327], [7.414, 3.448, 23.188], [3.426, 6.924, 21.614], [6.131, 8.539, 18.276], [3.477, 0.146, 19.354], [10.085, 8.693, 22.105], [3.42, 10.447, 21.617], [3.42, 3.434, 21.608], [3.459, 5.181, 23.568], [10.086, 1.696, 22.1], [1.018, 1.696, 23.63], [1.016, 5.196, 23.626], [7.416, 10.445, 23.196], [1.282, 1.521, 14.342], [9.338, 8.048, 15.626], [0.697, 3.446, 21.809], [2.17, 10.441, 23.205], [6.27, 8.691, 23.619], [0.698, 10.443, 21.822], [8.646, 1.463, 15.873], [3.741, 3.693, 15.829], [6.264, 5.194, 23.617], [4.614, 10.218, 17.558], [8.706, 5.202, 23.559], [9.063, 3.451, 19.326], [3.685, 3.473, 19.525], [5.594, 4.764, 16.422], [4.622, 1.653, 20.004], [2.168, 6.937, 23.199], [3.26, 9.043, 13.54], [2.338, 5.131, 19.043], [4.828, 1.695, 22.098], [9.87, 8.617, 20.078], [6.266, 1.7, 23.621], [9.483, 9.341, 17.736], [9.231, 1.619, 17.808], [4.837, 8.689, 22.095], [0.868, 1.762, 17.656], [5.944, 10.444, 21.811], [1.563, 3.052, 13.122], [2.169, 3.442, 23.196], [5.951, 6.94, 21.797], [4.668, 5.179, 20.033], [8.885, 7.106, 17.071], [2.654, 7.026, 15.986], [9.157, 7.008, 19.765], [6.753, 9.064, 14.929], [4.72, 3.126, 17.79], [2.72, 10.234, 15.298], [9.878, 2.066, 14.485], [4.108, 4.41, 14.091], [7.849, 7.393, 18.621], [3.856, 7.426, 14.816], [6.635, 6.074, 15.866], [9.982, 9.323, 13.352], [6.461, 6.12, 14.176], [4.294, 0.27, 15.889], [1.024, 5.306, 17.846], [5.412, 5.194, 13.221], [6.537, 7.926, 16.287], [4.448, 8.797, 19.817], [0.351, 0.422, 16.113], [2.506, 7.691, 17.684], [4.513, 1.903, 15.425], [10.445, 6.748, 17.883]]}, "structure_after_r2SCAN": {"cell_angstrom": [10.5, 10.5, 29.0], "elements": "Si Si Si O Si O Si O O O O Si Si Si Si O O Si O Si Si O O Si O Si O O Si O O Si O Si O Si Si O Si Si Si O O O O O O O O Si O O O O Si O O O O O O O O O O O O O O O O O O Hf Hf O O O O O O O O O Hf O O O O O O O O Hf O O O Hf O Hf O O Hf O Hf Hf Hf O O O Hf O O Hf Hf O O Hf O O Hf Hf O O O Hf Hf O O Hf Hf O Hf O O O O Hf Hf O O Hf O O Al Ge Al Ge O O O O O O Al O O Ge Al Ge O O O O O O", "tags": "1011110001110111010111011010011010000100011100000101010010010000010101112111121121112221222121112212112211222222221122221121211112112121121212211111111111111111111111", "positions_angstrom": [[1.379, 3.73, 11.477], [4.583, 10.281, 6.29], [4.544, 6.199, 10.587], [0.416, 0.558, 11.656], [9.54, 8.203, 13.923], [8.053, 3.92, 10.275], [7.96, 3.932, 8.675], [3.571, 0.845, 5.532], [2.392, 4.998, 7.794], [2.292, 2.708, 15.918], [5.752, 6.929, 9.801], [9.884, 5.831, 11.991], [2.43, 1.911, 6.049], [3.801, 0.695, 11.627], [4.248, 3.213, 10.46], [3.118, 0.704, 10.116], [4.439, 0.126, 7.892], [6.773, 3.824, 17.155], [9.932, 1.533, 7.548], [7.964, 3.624, 11.862], [9.784, 1.599, 11.13], [3.133, 6.487, 9.899], [4.771, 2.489, 9.07], [0.615, 9.436, 11.814], [4.971, 4.629, 10.53], [3.667, 1.329, 8.694], [0.171, 2.899, 10.765], [2.744, 3.464, 5.62], [8.448, 7.494, 6.846], [8.497, 5.802, 16.25], [2.816, 0.634, 12.974], [3.612, 7.319, 6.577], [2.688, 5.399, 16.338], [7.721, 10.218, 6.108], [0.664, 5.128, 5.928], [2.115, 6.365, 8.625], [6.062, 6.389, 8.315], [8.525, 2.096, 12.064], [2.249, 4.91, 6.169], [8.604, 1.15, 8.402], [9.87, 1.815, 5.944], [2.661, 3.582, 10.492], [10.477, 8.752, 10.477], [9.164, 6.57, 10.708], [9.361, 3.34, 5.607], [0.924, 1.578, 5.479], [7.606, 2.42, 8.217], [9.434, 7.773, 8.124], [8.337, 8.736, 5.806], [10.004, 7.446, 9.611], [4.711, 6.505, 7.455], [4.571, 2.135, 11.648], [7.852, 10.403, 7.721], [10.027, 6.864, 13.213], [9.651, 4.77, 6.35], [9.295, 4.494, 7.923], [0.674, 6.422, 9.236], [6.132, 10.405, 5.763], [3.072, 6.178, 5.52], [6.515, 3.917, 12.502], [4.128, 8.732, 5.99], [7.008, 7.414, 7.54], [8.808, 6.131, 6.016], [6.715, 4.896, 8.305], [2.352, 7.602, 7.586], [0.859, 5.258, 11.637], [8.712, 0.802, 5.365], [2.042, 8.757, 12.13], [2.51, 1.845, 7.676], [9.052, 0.86, 9.898], [4.653, 6.516, 12.168], [8.99, 4.64, 12.565], [9.269, 1.881, 23.388], [1.319, 9.315, 16.69], [9.483, 10.519, 19.218], [5.58, 7.055, 18.023], [5.466, 9.905, 14.472], [9.239, 3.632, 21.434], [4.592, 9.819, 11.946], [7.531, 2.859, 16.122], [1.584, 8.867, 23.462], [7.607, 10.21, 18.993], [7.823, 10.55, 15.638], [0.634, 3.9, 17.894], [5.393, 5.369, 21.918], [9.272, 8.874, 23.398], [9.236, 10.621, 21.442], [7.722, 3.987, 18.469], [6.513, 3.623, 21.622], [4.023, 1.874, 23.4], [9.242, 7.132, 21.432], [2.857, 2.269, 18.815], [1.269, 7.126, 21.633], [4.106, 6.981, 19.22], [2.251, 10.512, 18.137], [10.187, 5.447, 19.818], [4.024, 8.865, 23.388], [7.983, 7.123, 23.014], [10.501, 1.854, 19.828], [10.649, 5.378, 21.919], [7.991, 8.612, 13.496], [1.697, 7.952, 15.191], [7.977, 3.627, 23.014], [3.99, 7.103, 21.44], [6.635, 8.716, 18.081], [4.012, 0.337, 19.193], [10.649, 8.872, 21.931], [3.983, 10.626, 21.443], [3.984, 3.614, 21.434], [4.022, 5.36, 23.394], [10.649, 1.875, 21.926], [1.582, 1.876, 23.456], [1.579, 5.375, 23.452], [7.98, 10.625, 23.022], [1.525, 1.739, 14.231], [9.658, 8.228, 15.522], [1.261, 3.625, 21.636], [2.734, 10.621, 23.032], [6.833, 8.87, 23.446], [1.262, 10.622, 21.648], [8.994, 1.59, 15.778], [4.119, 3.784, 15.768], [6.828, 5.374, 23.444], [5.119, 10.354, 17.418], [9.269, 5.382, 23.385], [9.531, 3.616, 19.191], [4.193, 3.663, 19.374], [5.98, 4.967, 16.221], [5.153, 1.841, 19.836], [2.732, 7.117, 23.025], [3.513, 9.033, 13.438], [2.822, 5.318, 18.975], [5.392, 1.874, 21.924], [10.418, 8.781, 19.91], [6.83, 1.88, 23.447], [10.135, 9.631, 17.611], [9.617, 1.848, 17.688], [5.4, 8.869, 21.922], [1.293, 1.929, 17.572], [6.508, 10.624, 21.638], [1.775, 3.171, 12.934], [2.733, 3.621, 23.023], [6.515, 7.119, 21.623], [5.196, 5.355, 19.868], [9.344, 7.142, 16.866], [3.05, 7.095, 15.882], [9.744, 7.178, 19.51], [7.07, 9.266, 14.778], [5.227, 3.329, 17.645], [3.062, 10.148, 15.354], [10.113, 2.182, 14.305], [4.345, 4.528, 14.033], [8.395, 7.588, 18.39], [4.238, 7.489, 14.706], [6.989, 6.275, 15.606], [10.392, 9.402, 13.286], [6.75, 6.294, 13.917], [4.634, 0.326, 15.769], [1.496, 5.445, 17.799], [5.608, 5.315, 13.119], [6.853, 8.076, 16.078], [4.978, 8.975, 19.666], [0.727, 0.664, 15.957], [2.972, 7.825, 17.547], [4.791, 1.968, 15.336], [10.853, 6.825, 17.77]]}, "run_times": ["melt and quench of 2 cells with the learned potential PET-MAD, 64 runs (166 atoms): 2,075 to 5,449 s each on 4 vCPUs (AMD EPYC, Intel Xeon).", "r²SCAN relaxation, 128 runs (166 atoms): 101 to 726 s each on 16 vCPUs (AMD EPYC, Intel Xeon).", "HSE06 single point, 4 runs (166 atoms): 355 to 490 s each on 16 vCPUs (AMD EPYC)."]}